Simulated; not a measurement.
{"formula": "C18H16N4O2S", "space_group": "P1", "property": "band gap", "method": {"name": "HSE06, without phonons or spin–orbit coupling, but for the values that name the coupling", "program": "dft", "known_error": ""}, "notes": ["HSE06's band edges were sought on its k-mesh, at points where the ground state's bands lie at or near their edges, and where its own levels pointed to a narrower gap. So a place that symmetry doesn't fix is usually taken from those bands, and is only rough.", "Coordinates of k are in the reciprocal axes of the conventional cell."], "values": {"band_gap_eV": 3.98, "gap_type": "indirect", "valence_top_at": "zone-boundary point k = (0.5, −0.5, 0.5)", "conduction_bottom_at": "near k = (−0.32, 0.19, 0.13)", "least_direct_gap_eV": 4.03, "least_direct_gap_at": "zone-boundary point k = (0.5, −0.5, 0.5)", "band_gap_with_spin_orbit_eV": 3.98}, "structure": {"cell": {"a": 5.96, "b": 7.157, "c": 9.693, "alpha": 101.92, "beta": 92.56, "gamma": 108.37}, "sites": [["C", "1a", 0, 0, 0], ["C", "1a", 0.0085, 0.4557, 0.2708], ["C", "1a", 0.1111, 0.97, 0.2686], ["C", "1a", 0.1319, 0.5272, 0.0157], ["C", "1a", 0.1863, 0.9711, 0.4194], ["C", "1a", 0.2111, 0.5809, 0.6529], ["C", "1a", 0.2435, 0.5195, 0.242], ["C", "1a", 0.2816, 0.0293, 0.1783], ["C", "1a", 0.281, 0.7898, 0.7149], ["C", "1a", 0.3963, 0.524, 0.5995], ["C", "1a", 0.4039, 0.3268, 0.5205], ["C", "1a", 0.5169, 0.8899, 0.7066], ["C", "1a", 0.6592, 0.1058, 0.7558], ["C", "1a", 0.7027, 0.4309, 0.9132], ["C", "1a", 0.816, 0.9326, 0.0793], ["C", "1a", 0.8301, 0.4291, 0.1645], ["C", "1a", 0.873, 0.9181, 0.2162], ["C", "1a", 0.8912, 0.4635, 0.0327], ["H", "1a", 0.0325, 0.4757, 0.6466], ["H", "1a", 0.0546, 0.8524, 0.4555], ["H", "1a", 0.0733, 0.1746, 0.5721], ["H", "1a", 0.1865, 0.5561, 0.9144], ["H", "1a", 0.162, 0.8655, 0.761], ["H", "1a", 0.3568, 0.9448, 0.4268], ["H", "1a", 0.3887, 0.5421, 0.3224], ["H", "1a", 0.4684, 0.0671, 0.2155], ["H", "1a", 0.4424, 0.1466, 0.9112], ["H", "1a", 0.574, 0.5021, 0.9533], ["H", "1a", 0.6323, 0.892, 0.0349], ["H", "1a", 0.6449, 0.3828, 0.1836], ["H", "1a", 0.7332, 0.8658, 0.2813], ["H", "1a", 0.7826, 0.4972, 0.828], ["H", "1a", 0.9637, 0.0201, 0.8943], ["H", "1a", 0.964, 0.4278, 0.3734], ["O", "1a", 0.5796, 0.3175, 0.4599], ["O", "1a", 0.8498, 0.1765, 0.7079], ["N", "1a", 0.2103, 0.164, 0.5153], ["N", "1a", 0.2295, 0.0455, 0.0468], ["N", "1a", 0.3063, 0.5567, 0.1174], ["N", "1a", 0.5718, 0.2168, 0.8541], ["S", "1a", 0.6531, 0.7279, 0.6205]], "relaxed_in": "r²SCAN+rVV10", "starting_structure": "a measured one from the Crystallography Open Database"}, "ground_state": {"method": "r²SCAN+rVV10", "program": "dft", "energy_above_hull_meV_per_atom": 208, "band_gap_eV": 3.03, "magnetic_order": "none"}, "notes_on_the_results": {"notes": ["Spin–orbit coupling doesn't change the gap in r²SCAN on this structure, and so is taken not to change HSE06's."]}, "run_times": {"this_property": ["HSE06 single point with band energies (41 atoms, 18 k-points, bands at 7 k-points): 38 s on 16 vCPUs (AMD EPYC).", "r²SCAN single point, 2 runs (41 atoms): 7 s (24 k-points) and 22 s (120 k-points) on 16 vCPUs (AMD EPYC).", "r²SCAN single point with band energies, 2 runs (41 atoms, 24 k-points): 17 s (bands at 47 k-points) and 23 s (bands at 104 k-points) on 16 vCPUs (AMD EPYC).", "r²SCAN+SOC single point with band energies (41 atoms, 24 k-points, with a search for the band edges over many further k-points): 93 s on 16 vCPUs (AMD EPYC).", "Together these used 53 vCPU-minutes.", "Of these, the runs added for a study of the band edges with spin–orbit coupling (methods run: r²SCAN, r²SCAN+SOC) used 43 vCPU-minutes.", "A calculation may also rest on runs that weren't added for it."]}}